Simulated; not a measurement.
{"formula": "Cr2N", "space_group": "P-31m", "property": "surface energy and work function", "of": {"face": "(1 0 -1 0)", "termination": "Cr2N, with Cr2N at 1.41 Å and Cr2N at 2.81 Å beneath it as cut"}, "method": {"name": "r²SCAN on a slab", "program": "dft", "known_error": "In our r²SCAN tests on four faces of Fe and Ni, work functions were 0.25 to 1.0 eV too low, and Fe's mean surface energy matched measurement; other magnets' are untested."}, "notes": ["The slab was started in the crystal's magnetic order, and no other was tried at the face.", "The surface stress is rough: in our test on one face of a metal, it went from 0.8 to 1.9 N/m with the mesh and the thickness.", "The moments are sizes, for each element's outermost atoms, however deep those lie. Each is within a sphere whose radius is about 0.4 of its atom's shortest bond, so a change in that bond at the face changes the value by that alone.", "The cut breaks 54.2 Cr–Cr (2.65 to 2.85 Å) and 18.1 Cr–N (1.99 Å) bonds per nm², for the two new faces together.", "The slab is bare and stoichiometric. A learned potential (PET-OMat) chose its cut and starting positions, from which r²SCAN relaxed it. A reconstruction may have been missed, and no other thickness was tried.", "The remaining notes are on the crystal's structure and ground state.", "A real form can lie above another if it is made at high pressure or temperature. DFT can also misrank two forms, as r²SCAN puts rutile above anatase, and hcp Co above bcc.", "r²SCAN can give a metal moments that are too large, or that the real one lacks, and can choose the wrong order.", "r²SCAN puts the magnetic metals Cr, Fe and Co too low in energy beside many of their compounds, so this crystal's energy above the hull may be too high."], "caution": "The crystal's structure or ground state is in some doubt; see the notes after the results.", "values": {"surface_energy_J_per_m2": 2.25, "work_function_eV": 3.96, "tensile_surface_stress_averaged_over_directions_N_per_m": 1.2, "outer_atoms_move_out_from_slab_middle_A": {"N": 0.1, "Cr": 0.07}, "moment_within_spheres_of_topmost_atoms_μB": {"Cr": 2.61}, "their_moment_within_spheres_in_the_crystal_μB": {"Cr": 1.99}}, "measured": ["Measured on Cr2N (P-31m): work function 3.45 eV (film, 298 K, ion-plasma coating on steel, glow-discharge cleaned, contact potential difference).", "Measured on Cr2N (P-31m): work function 3.45 eV (film, ion-plasma coating, glow-discharge cleaned, contact potential difference)."], "structure": {"cell": {"a": 4.852, "c": 4.534}, "sites": [["Cr", "6k", 0.3352, 0, 0.2455], ["N", "1a", 0, 0, 0], ["N", "2d", "1/3", "2/3", 0.5]], "relaxed_in": "r²SCAN", "starting_structure": "a measured one from the Crystallography Open Database", "slab": {"atoms": 36, "thickness_A": 16.7, "surface_cell": {"a": 4.53, "b": 4.89, "gamma": 90.8}}}, "ground_state": {"method": "r²SCAN", "program": "dft", "energy_above_hull_meV_per_atom": 138, "magnetic_order": "antiferromagnetic"}, "notes_on_the_results": {"notes": ["Another cut of this face gives 2.18 J/m².", "The remaining notes are on the crystal's structure and ground state.", "Another structure of this formula, one built by analogy with a form of Mn₂N, in space group Pbcn, lies 11 meV per atom below the crystal.", "In its magnetic order, a distortion strains the crystal by up to 1.1% and shifts atoms by up to 0.08 Å, which is averaged out in the structure that is given."]}, "run_times": {"this_property": ["The learned potential PET-OMat, first guess at the structure, which DFT may not use (18 atoms): 8 s on 4 vCPUs (AMD EPYC).", "The learned potential PET-OMat, screening and relaxations of candidate slabs, 4 runs: from 42 s (at most 96 atoms, 1 face) to 3.4 min (at most 96 atoms, 10 faces) on 16 vCPUs, summing to 7.8 min.", "r²SCAN relaxation in a fixed cell, 6 runs (spin-polarised, cell with vacuum): from 19 min (36 atoms, 64 k-points, 9 steps) to 2.2 h (90 atoms, 18 k-points, 7 steps) on 16 vCPUs (AMD EPYC), summing to 6.0 h.", "r²SCAN single point, 3 runs (spin-polarised, cell with vacuum): from 12 min (72 atoms, 72 k-points) to 51 min (90 atoms, 45 k-points) on 32 vCPUs, summing to 1.7 h.", "r²SCAN single point, 7 runs (spin-polarised): from 59 s (18 atoms, 1,260 k-points) to 33 min (36 atoms, 144 k-points, cell with vacuum) on 16 vCPUs (AMD EPYC), summing to 66 min.", "Together these used 172 vCPU-hours.", "These runs were for 6 cuts of its faces together."]}}